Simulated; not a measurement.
{"formula": "Ti2RhPd", "space_group": "P4/mmm", "property": "magnetic moments under pressure", "method": {"name": "r²SCAN, from cells of slightly less and more volume with the shape and atoms relaxed, at 0 K", "program": "dft", "known_error": "In our tests of r²SCAN on three strongly magnetic metals, the net moment's fall with pressure was within 12% of the measured one in two of them, but three times too small in YFe₂, and in 29 crystals whose d ln m/d ln V was 1 or more, another meta-GGA found no magnetic order in half, and typically differed by a factor of two in the rest."}, "notes": ["The remaining notes are on the crystal's structure and ground state.", "r²SCAN can give a metal moments that are too large, or that the real one lacks, and can choose the wrong order."], "structure": {"cell": {"a": 4.075, "c": 3.63}, "sites": [["Ti", "2e", 0, 0.5, 0.5], ["Rh", "1a", 0, 0, 0], ["Pd", "1c", 0.5, 0.5, 0]], "relaxed_in": "r²SCAN", "starting_structure": "a calculated one from the Alexandria database"}, "values": {"log_moment_slope_with_log_volume": 1.6, "hydrostatic_bulk_modulus_GPa": 183}, "ground_state": {"method": "r²SCAN", "program": "dft", "energy_above_hull_meV_per_atom": 50, "magnetic_order": "antiferromagnetic"}, "notes_on_the_results": {"notes": ["With 2% less and more volume (steps of 0.02 in ln V), and the shape and atoms relaxed, in the same magnetic order, the pressure changes by +3.83 and −3.49 GPa, which is a bulk modulus of 183 GPa. Each 1% of volume changes a by 0.37% and c by 0.26%.", "The integral of the spin density's size, which is 0.32 μB per atom, changes by −3.04% when squeezed and by +3.37% when stretched, so d ln m/d ln V is 1.60."]}, "run_times": {"this_property": ["r²SCAN relaxation in a fixed cell, 7 runs (8 atoms, 720 k-points, spin-polarised, 1 step): 6 to 29 s each on 16 vCPUs, summing to 2.0 min."]}}